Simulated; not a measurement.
{"formula": "ZrSn2F8", "space_group": "C2/m", "property": "effective masses", "method": {"name": "r²SCAN+rVV10 without spin–orbit coupling or phonons, as the bare bands' conductivity masses, averaged over each edge's carriers at 300 K", "program": "The DFT code and BoltzTraP2 26.3.1", "known_error": "In our tests against HSE06 with spin–orbit coupling, r²SCAN's mean masses were 8% off for the electrons of 12 semiconductors and 13% off for the holes of nine, which were mostly too light."}, "notes": ["The layers lie in the ab plane.", "A carrier's mass is the harmonic mean over directions.", "The distance to the next band is the least at one k-point, among the states within 0.1 eV of the edge.", "Spin–orbit coupling on its heavy atoms can change the masses markedly.", "Coordinates of k are in the reciprocal axes of the conventional cell.", "The remaining notes are on the crystal's structure and ground state.", "The gap of a halide in r²SCAN+rVV10 is typically 25 to 35% too narrow, by our tests."], "structure": {"cell": {"a": 9.397, "b": 7.464, "c": 5.443, "beta": 105.57}, "sites": [["Zr", "2a", 0, 0, 0], ["Sn", "4i", 0.3627, 0, 0.6983], ["F", "4i", 0.1258, 0, 0.7521], ["F", "4i", 0.392, 0, 0.0919], ["F", "8j", 0.1265, 0.1933, 0.2102]], "relaxed_in": "r²SCAN+rVV10", "starting_structure": "a calculated one from the Alexandria database"}, "values": {"electron_mass_mₑ": 1.3, "electron_masses_by_direction_mₑ": {"at 14° from [10−1]": 0.54, "at 17° from [101]": 2.4, "along b": 11}, "electron_mass_within_layers_mₑ": 1.5, "electron_density_of_states_mass_mₑ": 3.1, "effective_density_of_conduction_states_at_300_K_per_cm3": 1.4e+20, "conduction_bottom_at": "zone-boundary point k = (0.5, 0.5, −0.5)", "distance_to_the_next_conduction_band_eV": 0.14, "hole_mass_mₑ": 1.8, "hole_masses_by_direction_mₑ": {"along b": 1.4, "at 5° from the normal to the bc plane": 1.4, "at 5° from c": 4.3}, "hole_mass_within_layers_mₑ": 1.4, "hole_density_of_states_mass_mₑ": 2.0, "effective_density_of_valence_states_at_300_K_per_cm3": 7.1e+19, "valence_top_at": "Γ", "distance_to_the_next_valence_band_eV": 1.25}, "ground_state": {"method": "r²SCAN+rVV10", "program": "dft", "energy_above_hull_meV_per_atom": 48, "magnetic_order": "none"}, "run_times": {"this_property": ["r²SCAN+rVV10 single point with band energies, 5 runs (11 atoms, 48 k-points): from 8 s (bands at 93 k-points) to 13 s (bands at 292 k-points) on 16 vCPUs (AMD EPYC), summing to 54 s.", "BoltzTraP2, band interpolation and Boltzmann transport (11 atoms, 5 bands, 610 irreducible k-points): 8 s on 4 vCPUs (Intel Xeon).", "Together these used 15 vCPU-minutes."]}}